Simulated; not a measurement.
{"formula": "Ba2As6O11", "space_group": "P1", "property": "dielectric response", "method": {"name": "r²SCAN perturbation theory, at 0 K", "program": "dft", "known_error": "In our tests against measurements, in r²SCAN, electronic permittivities of main-group and closed-shell compounds were typically 4% too high (65 crystals), and static ones under 20 were 4% off (85, mostly measured at room temperature)."}, "notes": ["The indices and the reflectance, at normal incidence, hold well below the gap and above the vibrations, and the polarisability is by Clausius and Mossotti's relation. A single permittivity is a mean over directions, and the single index and the reflectance follow from the mean electronic permittivity. The principal indices are listed lowest first, and the birefringence is their spread.", "Tensors have x along a and y in the plane of a and b, and a Born tensor is that of the atom at its site's listed position, with a row for each direction of the field. An element's sites are numbered in the structure's order.", "The listed frequencies are harmonic, at Γ and transverse, with each degenerate set given once. Stability away from Γ wasn't calculated.", "The static permittivity is for a cell that keeps its shape, so it leaves out any part from a piezoelectric strain.", "The remaining notes are on the crystal's structure and ground state.", "The gap in r²SCAN is typically 20 to 30% too narrow, by our tests."], "values": {"static_permittivity": 11.9, "electronic_permittivity": 3.65, "ionic_permittivity": 8.21, "refractive_index": 1.91, "principal_refractive_indices": [1.821, 1.937, 1.974], "birefringence": 0.153, "reflectance_below_the_gap": 0.098, "electronic_polarisability_Å3_per_formula_unit": 36.0, "static_permittivity_tensor": [[13.2, 2.0, 0.6], [2.0, 12.6, 2.03], [0.6, 2.03, 9.88]], "electronic_permittivity_tensor": [[3.81, 0.07, -0.03], [0.07, 3.81, -0.1], [-0.03, -0.1, 3.34]], "born_charges_e": [{"site": "Ba1", "mean": 2.84, "tensor": [[2.63, -0.07, 0.03], [-0.03, 2.71, 0.16], [0.05, -0.14, 3.18]]}, {"site": "Ba2", "mean": 2.79, "tensor": [[2.71, -0.08, 0], [-0.02, 2.81, 0.06], [0.02, -0.13, 2.86]]}, {"site": "As1", "mean": 2.53, "tensor": [[2.24, 0.26, -0.06], [0.36, 3.28, 0.19], [-0.55, 0.47, 2.07]]}, {"site": "As2", "mean": 2.55, "tensor": [[2.42, 0.24, -0.22], [0.9, 2.75, 0.1], [-0.03, 0.14, 2.49]]}, {"site": "As3", "mean": 2.65, "tensor": [[3.15, 0.23, 0.02], [-0.4, 2.85, -0.74], [0.11, -0.49, 1.95]]}, {"site": "As4", "mean": 2.83, "tensor": [[3.68, 0.36, 0.06], [0.52, 3.1, -0.15], [0.19, -0.36, 1.72]]}, {"site": "As5", "mean": 2.85, "tensor": [[3.4, 0.34, 0.07], [0.46, 3.22, 0.18], [0.13, -0.22, 1.94]]}, {"site": "As6", "mean": 2.8, "tensor": [[3.27, 0.25, 0.19], [-0.26, 3.13, -0.82], [0.09, -0.5, 1.98]]}, {"site": "O1", "mean": -1.98, "tensor": [[-1.61, -0.16, -0.42], [-0.58, -2.2, -1.09], [-0.49, -0.52, -2.14]]}, {"site": "O2", "mean": -1.83, "tensor": [[-2.19, -0.13, -0.83], [-0.89, -1.5, -0.46], [-0.96, 0.06, -1.81]]}, {"site": "O3", "mean": -2.01, "tensor": [[-2.89, 1.07, -0.64], [1.09, -1.78, 0.07], [-0.5, 0.07, -1.37]]}, {"site": "O4", "mean": -2.01, "tensor": [[-2.84, 0.95, -0.7], [0.95, -1.83, 0.19], [-0.53, 0.13, -1.36]]}, {"site": "O5", "mean": -1.96, "tensor": [[-2.09, 0.92, 0.41], [0.88, -1.83, -0.37], [1.2, -1.1, -1.95]]}, {"site": "O6", "mean": -1.84, "tensor": [[-1.6, -0.13, -0.04], [-0.18, -1.83, 0.81], [-0.1, 0.44, -2.11]]}, {"site": "O7", "mean": -2.05, "tensor": [[-1.3, -0.65, 0.43], [-0.1, -3.68, 0.31], [0.2, 0.79, -1.18]]}, {"site": "O8", "mean": -2.1, "tensor": [[-3.01, -1.23, 0.53], [-1.13, -1.77, 0.19], [0.37, 0.14, -1.52]]}, {"site": "O9", "mean": -2.15, "tensor": [[-3.09, -1.15, 0.62], [-1.06, -1.97, 0.17], [0.42, 0.11, -1.39]]}, {"site": "O10", "mean": -2.07, "tensor": [[-1.41, -0.86, 0.45], [-0.32, -3.63, 0.39], [0.3, 0.6, -1.16]]}, {"site": "O11", "mean": -1.83, "tensor": [[-1.48, -0.16, 0.09], [-0.2, -1.83, 0.8], [0.07, 0.51, -2.19]]}], "infrared_active_frequencies_cm-1": [40, 58, 64, 69, 75, 81, 85, 93, 97, 104, 107, 107, 115, 121, 129, 139, 144, 158, 163, 170, 175, 190, 198, 209, 228, 241, 266, 284, 293, 302, 304, 316, 340, 347, 352, 363, 430, 435, 480, 488, 507, 555, 564, 569, 576, 603, 635, 652, 745, 751, 815, 823, 831, 833], "permittivity_that_each_adds": [1.58, 0.16, 0.19, 0.24, 0.21, 0.85, 0.48, 0.13, 0.13, 0.01, 0.09, 0.21, 0.09, 0.25, 0.11, 0.25, 0.07, 0.03, 0.01, 0.01, 0.01, 0.04, 0.06, 0.01, 0.13, 0.19, 0.02, 0.07, 0.23, 0.19, 0.37, 0.15, 0.02, 0.04, 0.09, 0.03, 0.32, 0.04, 0.03, 0.03, 0.02, 0.2, 0.15, 0.08, 0.03, 0.23, 0.03, 0.18, 0.02, 0.04, 0.04, 0.01, 0.01, 0.02], "other_optical_frequencies_cm-1": [], "highest_polar_longitudinal_frequency_cm-1": 852}, "structure": {"cell": {"a": 5.278, "b": 7.129, "c": 9.105, "alpha": 71.04, "beta": 86.42, "gamma": 82.83}, "sites": [["Ba", "1a", 0, 0, 0], ["Ba", "1a", 0.4692, 0.6168, 0.8624], ["As", "1a", 0.0404, 0.897, 0.5439], ["As", "1a", 0.4887, 0.7026, 0.3467], ["As", "1a", 0.499, 0.1804, 0.2658], ["As", "1a", 0.507, 0.166, 0.7059], ["As", "1a", 0.969, 0.4379, 0.1805], ["As", "1a", 0.9818, 0.4286, 0.6164], ["O", "1a", 0.1142, 0.9579, 0.7], ["O", "1a", 0.2365, 0.71, 0.2395], ["O", "1a", 0.2379, 0.2655, 0.1332], ["O", "1a", 0.2361, 0.3325, 0.7545], ["O", "1a", 0.3532, 0.7672, 0.5164], ["O", "1a", 0.5249, 0.9853, 0.881], ["O", "1a", 0.597, 0.9484, 0.2354], ["O", "1a", 0.7231, 0.3052, 0.1222], ["O", "1a", 0.7378, 0.3207, 0.753], ["O", "1a", 0.9052, 0.6612, 0.6535], ["O", "1a", 0.964, 0.62, 0.0066]], "relaxed_in": "r²SCAN", "starting_structure": "a calculated one from the Alexandria database"}, "ground_state": {"method": "r²SCAN", "program": "dft", "energy_above_hull_meV_per_atom": 0, "magnetic_order": "none"}, "notes_on_the_results": {"notes": ["Of the 8.21 that the ions add to the mean permittivity, 1.58 comes from the vibration at 40 cm⁻¹ (kinetic energy 39% O, 32% Ba and 29% As) and 0.85 from that at 81 cm⁻¹ (47% As, 27% Ba and 26% O). The polar vibrations' mean frequency, weighted by what each adds and taken over inverse squares, is 74 cm⁻¹.", "The lowest optical vibration's kinetic energy is 39% O, 32% Ba and 29% As, and the highest one's 85% O and 15% As."]}, "run_times": {"this_property": ["r²SCAN DFPT Γ-point phonons, permittivity and Born charges with their ground state (19 atoms, 36 k-points, further k-points of its own for the field's response): 1.8 min on 16 vCPUs (Intel Xeon)."]}}